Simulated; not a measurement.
{"formula": "C11H14O5", "space_group": "P2_1", "property": "orbital make-up of the electronic states", "method": {"name": "r²SCAN+rVV10, with Löwdin's projections of the states", "program": "our DFT code", "known_error": "In our tests on 61 crystals, our DFT code and VASP agreed within 0.05 eV on a centre and 1 point on a share nine times in ten, but another choice of orbitals often changes a share by 10 to 60% of itself, and typically moves a centre by 0.1 eV, or by 0.3 for an early metal's d and 0.7 for a metal's p."}, "notes": ["Our DFT code projects the states on free atoms' orbitals, made orthogonal by Löwdin's method, and our own script averages over energy, so counts and shares are approximate.", "A shell's centre is the mean energy of the middle 80% of its filled states, over all its element's atoms, and its marks are the means around their 10% and 90% points. Its count includes its share of the bonds, so a formally empty shell has one too.", "What a shell has below the lowest energy that is counted, as in the 2s bands of N, O and F, is left out, so its count can be short.", "Energies are from the valence-band top, and states are counted down to −12 eV. A shell may have gaps between its marks, so its centre is a mean and needn't be a level. Weight in a distant band can pull a mark far out, and the centre too.", "The shares of the highest filled and the lowest empty state are means over any states that are degenerate with them. Those within 0.3 eV can differ, since a flatter band nearby can outweigh that state.", "The rest of the states lies in shells that aren't named, such as most elements' outer s, or in no orbital, as between the atoms.", "The remaining notes are on the crystal's structure and ground state.", "In a crystal of molecules, the gap in r²SCAN+rVV10 was typically 35 to 45% narrower than by G₀W₀ in our tests."], "structure": {"cell": {"a": 7.401, "b": 5.552, "c": 12.614, "beta": 100.74}, "sites": [["C", "2a", 0.1277, 0, 0.2279], ["C", "2a", 0.1544, 0.9768, 0.1221], ["C", "2a", 0.1667, 0.2236, 0.4057], ["C", "2a", 0.1886, 0.2022, 0.2897], ["C", "2a", 0.2259, 0.9384, 0.9138], ["C", "2a", 0.2471, 0.1578, 0.0769], ["C", "2a", 0.2766, 0.3849, 0.2424], ["C", "2a", 0.3007, 0.1295, 0.5978], ["C", "2a", 0.3075, 0.0675, 0.4812], ["C", "2a", 0.3065, 0.3635, 0.1375], ["C", "2a", 0.371, 0.4199, 0.7347], ["H", "2a", 0.1008, 0.7498, 0.6174], ["H", "2a", 0.0594, 0.8561, 0.2632], ["H", "2a", 0.0768, 0.9156, 0.9029], ["H", "2a", 0.1047, 0.8174, 0.0766], ["H", "2a", 0.1535, 0.7838, 0.4744], ["H", "2a", 0.1896, 0.4111, 0.4314], ["H", "2a", 0.2644, 0.9659, 0.8358], ["H", "2a", 0.2325, 0.4139, 0.752], ["H", "2a", 0.2943, 0.7777, 0.9526], ["H", "2a", 0.3212, 0.5462, 0.2887], ["H", "2a", 0.3762, 0.5034, 0.1006], ["H", "2a", 0.4239, 0.6026, 0.7397], ["H", "2a", 0.4458, 0.1097, 0.4679], ["H", "2a", 0.4612, 0.3025, 0.7902], ["O", "2a", -0.0081, 0.1413, 0.4229], ["O", "2a", 0.2399, -0.0024, 0.66], ["O", "2a", 0.2762, 0.821, 0.4616], ["O", "2a", 0.2844, 0.1492, 0.9757], ["O", "2a", 0.3697, 0.3449, 0.6249]], "relaxed_in": "r²SCAN+rVV10", "starting_structure": "a measured one from the Crystallography Open Database"}, "values": {"filled_shells": {"C 2p": {"electrons_per_atom": 2.7, "centre_eV": -5.18, "lower_mark_eV": -9.2, "upper_mark_eV": -1.3}, "H 1s": {"electrons_per_atom": 0.6, "centre_eV": -5.64, "lower_mark_eV": -9.6, "upper_mark_eV": -2.7}, "O 2p": {"electrons_per_atom": 4.5, "centre_eV": -4.34, "lower_mark_eV": -8.4, "upper_mark_eV": -1.4}}, "shares_within_0.3_eV_of_the_valence_band_top_percent": {"C 2p": 67, "O 2p": 28, "H 1s": 4, "the rest": 2}, "shares_within_0.3_eV_of_the_conduction_band_bottom_percent": {"C 2p": 84, "O 2p": 6, "H 1s": 2, "the rest": 8}, "shares_of_the_highest_filled_state_percent": {"C 2p": 67, "O 2p": 28, "H 1s": 3, "the rest": 1}, "shares_of_the_lowest_empty_state_percent": {"C 2p": 83, "O 2p": 5, "H 1s": 3, "the rest": 10}}, "ground_state": {"method": "r²SCAN+rVV10", "program": "our DFT code", "energy_above_hull_meV_per_atom": 210, "magnetic_order": "none"}, "notes_on_the_results": {"notes": ["The remaining notes are on the crystal's structure and ground state.", "Its volume ends 8% smaller than in the measured structure from which it began. The calculation leaves out thermal and zero-point expansion."]}, "run_times": {"this_property": ["Our DFT code, r²SCAN+rVV10 single point with density of states (60 atoms, 60 k-points, 400-point k-mesh for the density of states): 1.9 min on 16 vCPUs (AMD EPYC)."]}}